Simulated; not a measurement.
{"formula": "Sc2RuAl3", "space_group": "P6_3/mmc", "property": "Raman spectrum", "method": {"name": "harmonic modes at Γ, from force constants by displacements in r²SCAN", "program": "The DFT code, with our own scripts for the modes and their symmetries", "known_error": "In our tests on 8 metals, half of 23 measured Raman lines were met within 2.1%, but three were 13 to 15% off."}, "notes": ["The lines' areas aren't calculated.", "Scattering by magnons is left out.", "The k-points can move a metal's low modes far: in our tests a denser mesh raised one by half in one metal, and made a large imaginary one real in another."], "caution": "Some of these results are doubtful; see the notes after them.", "structure": {"cell": {"a": 5.281, "c": 8.528}, "sites": [["Sc", "4f", "1/3", "2/3", 0.0546], ["Ru", "2a", 0, 0, 0], ["Al", "6h", 0.8353, 0.6706, 0.25]], "relaxed_in": "r²SCAN", "starting_structure": "a calculated one from the Materials Project"}, "values": {"lines_allowed_by_symmetry": 7, "strongest_line_cm-1": null, "strongest_line_percent_of_area": null, "strongest_line_efficiency_1e-9_per_cm_per_sr": null, "total_efficiency_1e-9_per_cm_per_sr": null, "lines": [{"frequency_cm-1": 164, "symmetry": "E2g", "kinetic_energy_and_motion": "Al 69%, Sc 31%"}, {"frequency_cm-1": 200, "symmetry": "E1g", "kinetic_energy_and_motion": "Sc 98%"}, {"frequency_cm-1": 215, "symmetry": "A1g", "kinetic_energy_and_motion": "Sc 100%"}, {"frequency_cm-1": 220, "symmetry": "E2g", "kinetic_energy_and_motion": "Sc 66%, Al 34%"}, {"frequency_cm-1": 267, "symmetry": "E1g", "kinetic_energy_and_motion": "Al 98%"}, {"frequency_cm-1": 353, "symmetry": "E2g", "kinetic_energy_and_motion": "Al 98%"}, {"frequency_cm-1": 477, "symmetry": "A1g", "kinetic_energy_and_motion": "Al 100%"}], "optical_modes_by_where_symmetry_allows_them": {"Raman": "2A1g + 2E1g + 3E2g", "infrared": "2A2u + 3E1u", "neither Raman nor infrared": "A2g + 2B1g + B1u + 3B2u + 3E2u"}}, "ground_state": {"method": "r²SCAN", "program": "dft", "energy_above_hull_meV_per_atom": 0, "magnetic_order": "ferromagnetic", "kind_of_order_is_decided_in_this_method": false}, "notes_on_the_results": {"notes": ["In r²SCAN the crystal has no gap, so any laser would be in resonance.", "A separate calculation of its harmonic spectrum, by frozen waves, found no imaginary mode at its own wavevectors.", "The remaining notes are on the crystal's structure and ground state.", "The magnetic order is undecided, since the lowest states are too close to rank with confidence. DFT often gives a metal weak moments that the real one lacks, so this one's may not be real."]}, "run_times": {"this_property": ["r²SCAN finite-difference Γ-point phonons with their ground state (12 atoms, 600 k-points, spin-polarised): 5.8 min on 16 vCPUs (AMD EPYC)."]}}